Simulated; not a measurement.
{"formula": "SrPb3Br8", "space_group": "R-3m", "property": "band gap", "method": {"name": "HSE06, without phonons or spin–orbit coupling, but for the values that name the coupling", "program": "dft", "known_error": "In our tests on ten halides of Tl or Pb, HSE06 without spin–orbit coupling missed the measured gap by 0.3 eV on average, either way."}, "notes": ["The change that spin–orbit coupling makes to the gap is from HSE06 made self-consistent with it.", "In our tests on five halides of Tl or Pb, HSE06's gap with the coupling was 0.4 to 1.0 eV narrower than the measured one.", "Coordinates of k are in the reciprocal axes of the conventional cell."], "structure": {"cell": {"a": 8.973, "c": 18.264}, "sites": [["Sr", "3a", 0, 0, 0], ["Pb", "9e", 0.5, 0, 0], ["Br", "6c", 0, 0, 0.2447], ["Br", "18h", 0.1662, 0.8338, 0.5794]], "relaxed_in": "r²SCAN+rVV10", "starting_structure": "a calculated one from the Alexandria database"}, "values": {"band_gap_eV": 3.66, "gap_type": "indirect", "valence_top_at": "zone-boundary point k = (0, 0.5, 1)", "conduction_bottom_at": "zone-boundary point k = (0, 0, 1.5)", "least_direct_gap_eV": 3.82, "least_direct_gap_at": "zone-boundary point k = (0, 0, 1.5)", "band_gap_with_spin_orbit_eV": 3.1, "least_direct_gap_with_spin_orbit_eV": 3.28}, "ground_state": {"method": "r²SCAN+rVV10", "program": "dft", "energy_above_hull_meV_per_atom": 42, "band_gap_eV": 3.16, "band_gap_with_spin_orbit_eV": 2.62, "magnetic_order": "none"}, "run_times": {"this_property": ["HSE06 single point with band energies, 2 runs (12 atoms, 16 k-points): 12 s (bands at 1 k-point) and 19 s (bands at 3 k-points) on 16 vCPUs (AMD EPYC).", "HSE06+SOC single point with band energies (12 atoms, 16 k-points, bands at 1 k-point): 40 s on 32 vCPUs (AMD EPYC).", "Together these used 30 vCPU-minutes."]}}